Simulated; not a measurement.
{"formula": "V12CoSn3", "space_group": "Pmmm", "property": "magnetic ground state among collinear orders", "method": {"name": "r²SCAN", "program": "dft", "known_error": "On metals of V to Ni other than oxides and halides in our tests, it told rightly whether a magnet has a net moment or is an antiferromagnet in 82 of 96, made strong magnets' net moments 14% too large on average, and gave moments to 13 of 22 that have no magnetic order. Its competing phases and elements may have used any of our builds. Put on one zero, their energies agreed within 0.13 meV per atom in nine of ten, but about one magnetic run in fifty ended in another state."}, "notes": ["The moments are spins alone, and a site's is that within a sphere whose radius is about 0.4 of its atom's shortest bond.", "A label such as V2 counts that element's sites, in the structure's order.", "The values with spin–orbit coupling rest on a further run, with no atom moved and the spins started along c. All the others leave it out.", "r²SCAN puts the magnetic metals Cr, Fe and Co too low in energy beside many of their compounds, so one that has been made can seem unstable, most of all where that element is among its competing phases.", "Plain r²SCAN's moments in the antiferromagnetic metals that we tested were about right where the measured ones are large, but 1 to 2 μB too high where those are about 2 μB or less. Plain r²SCAN also gives moments, small or large, to many metals that have no magnetic order."], "caution": "Some of these results are doubtful; see the notes after them.", "values": {"magnetic_order": "antiferromagnetic", "kind_of_order_is_decided_in_this_method": true, "net_moment_μB_per_formula_unit": 0.0, "site_moments_μB": {"V2": [1.26, -1.26], "V3": [0.31, -0.31], "V4": [1.21, -1.21], "V5": [0.67, -0.67], "Co": [1.48, -1.48]}, "with_spin_orbit": {"sizes_of_spin_moments_μB": {"V": {"from": 0.0, "to": 1.26}, "Co": 1.47}}, "without_it_on_the_same_k_points": {"sizes_of_spin_moments_μB": {"V": {"from": 0.0, "to": 1.26}, "Co": 1.48}}, "list_of_orders": [{"order": "the ground state's order (spins opposed in all of the V2–V2 pairs at 2.36 Å, all of the V5–V5 pairs at 2.53 Å and all of the V4–V4 pairs at 2.57 Å)", "energy_meV_per_magnetic_atom": -10.7}, {"order": "spins opposed in none of the V1–V1 pairs at 2.29 Å, all of the V2–V2 pairs at 2.36 Å, none of the V5–V5 pairs at 2.53 Å, all of the V4–V4 pairs at 2.57 Å, none of the V1–V1 pairs at 2.58 Å and all of the Co–V1 pairs at 2.69 Å (0.4 to 0.9 μB on V)", "energy_meV_per_magnetic_atom": -8.4}, {"order": "spins opposed in all of the V1–V1 pairs at 2.29 Å, all of the V2–V2 pairs at 2.36 Å, none of the V5–V5 pairs at 2.53 Å, none of the V4–V4 pairs at 2.57 Å, all of the V1–V1 pairs at 2.58 Å and half of the Co–V1 pairs at 2.69 Å (0.2 to 0.8 μB on V)", "energy_meV_per_magnetic_atom": -2.6}, {"order": "spins opposed in none of the V1–V1 pairs at 2.29 Å, none of the V2–V2 pairs at 2.36 Å, none of the V5–V5 pairs at 2.53 Å, none of the V4–V4 pairs at 2.57 Å, none of the V1–V1 pairs at 2.58 Å and all of the Co–V1 pairs at 2.69 Å (0.2 to 0.6 μB on V)", "energy_meV_per_magnetic_atom": 0}]}, "structure": {"cell": {"a": 4.907, "b": 4.887, "c": 9.772}, "sites": [["V", "2m", 0, 0.2658, 0], ["V", "2n", 0, 0.2465, 0.5], ["V", "2s", 0.5, 0, 0.1131], ["V", "2s", 0.5, 0, 0.3676], ["V", "4x", 0.2588, 0.5, 0.2335], ["Co", "1f", 0.5, 0.5, 0], ["Sn", "1h", 0.5, 0.5, 0.5], ["Sn", "2q", 0, 0, 0.2471]], "relaxed_in": "r²SCAN", "starting_structure": "a guess, made by putting other elements into a known structure and scaling its cell"}, "ground_state": {"method": "r²SCAN", "program": "dft", "energy_above_hull_meV_per_atom": 63}, "notes_on_the_results": {"notes": ["By their coarse meshes of k-points, the list's energies can be several meV off.", "Spins are parallel out to 2.37 Å, and opposed in all of the V2–V2 pairs at 2.41 Å and in all at 2.48 Å. That leaves out the V atoms with smaller moments.", "This is the lowest state found from 56 collinear starts. The list's distances and energies, per magnetic atom, are from rougher runs with fewer k-points, on the structure relaxed from parallel spins. With the two compared states relaxed and with the full k-points, this state lies 16.1 meV per magnetic atom below the state that parallel spins led to. Some spins of a parallel start turned over by themselves, so there is no relaxed parallel state to compare with. The list leaves out further states, from −1.6 up. The atoms that count as magnetic here are 2/3 of the V and all of the Co.", "In its magnetic order, a distortion shifts atoms by up to 0.02 Å, which is averaged out in the structure that is given."]}}